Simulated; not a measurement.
{"what": "Decomposition of MoH2Cp2 in the gas", "formula": "MoC10H12", "abbreviations": {"Cp": "cyclopentadienyl, C5H5"}, "about": "The first step by which one uncharged molecule falls into two, in the gas, which competes with atomic layer deposition. Routes of several steps, chains of radicals, reactions between molecules and those on surfaces weren't searched, and any of them can be far faster. The molecule is a precursor, a co-reactant or a possible by-product of a cycle that deposits a conductor, and may never have been made. Formulas show which atoms are joined, and no multiple bonds.", "method": {"program": "The DFT code, in Gaussian basis sets, with all electrons and scalar relativity (X2C), but for the values that are marked as in plane waves.", "search": "The learned potential OrbMol-v2 searched each species' shapes, conformers and spins. It also ranked the breaking of every bond outside a ring, and the usual eliminations, in which an atom or group moves through a ring of up to six to another that then leaves. It sought the saddles of up to six with low products. DFT followed the loss of each ligand from a metal, and what the potential found likeliest of the rest. Retro-ene steps, those that break two bonds of a ring, and most within one alkyl group weren't searched.", "structures": "The lowest few forms of each low spin, and the saddles, were relaxed in PBE0-D3(BJ), which also gave the harmonic vibrations. That used x2c-TZVPPall on C and H, and the energies' basis on other atoms.", "energies": "Single points on those structures, each with a search for lower electronic states, in x2c-TZVPPall (quadruple zeta from K on) with added diffuse functions, and with no counterpoise correction. Open shells are unrestricted, and so is a singlet where that lowers it. Each species has the spin that is lowest in ωB97M-V, which is the main method, and a saddle has the molecule's. ωB97M(2) is a double hybrid, which can fail badly for a partly filled d shell.", "CCSD(T)": "On restricted Hartree–Fock orbitals, in x2c-TZVPPall, plus MP2's change on going to x2c-QZVPPall with added diffuse functions. Hf to Hg instead have cc-pwCVTZ-PP and cc-pwCVQZ-PP, with core potentials. The valence is correlated, with any shells just under it. It isn't extrapolated to a complete basis.", "plane_waves": "Four functionals that are used on metals' surfaces are shown for comparison, and enter no rate. They are PAW single points on the same structures and spins, with 10 Å or more between periodic images, and cutoffs centred on 510 or 570 eV. RPBE has no dispersion, and optB88-vdW is close kin to rev-vdW-DF2, so their agreement shows little.", "thermal_terms": "An ideal gas of rigid rotors with unscaled harmonic vibrations, in one conformer. The entropy of modes under about 100 cm⁻¹ is damped by Grimme's formula. All the methods share these terms, and the spin–orbit shift.", "charges_and_bond_orders": "Intrinsic charges come from the DFT code's own form of intrinsic atomic orbitals, and bond orders are Wiberg–Mayer indices in similar orbitals.", "rates": "A channel with a saddle has transition-state theory's rate, with no tunnelling. One without is a rough ceiling, as no path was calculated: the equilibrium constant, times the rate at which its products would rejoin at every collision of hard spheres 5 Å across. That ceiling and kT/h cap every channel. A barrier to rejoining, a change of spin or the need to line up can make the real rate lower by powers of ten. Each is then slowed to 100 Pa of N2 by Lindemann and Hinshelwood's formula, with strong collisions and harmonic states. They're forward rates alone, and an error of 10 kJ/mol changes one 8-fold at 300 °C. The shared entropies' error can be tenfold too, and isn't in the spread."}, "check_against_measurements": "A check on 9 measured activation energies (of β-hydride elimination from alkyls of B, Al and Ga, and of the decay of SiH4, Si2H6 and GeH4) missed its marks, as only 5 gave a saddle in PBE0. With ωB97M-V added for such saddles, 9 of the same cases give one, and ωB97M-V is off by a mean of 10 kJ/mol (6.3%), and most on Si2H6, whose saddle lies under its products. Its changes between like molecules are 83% off, and too few are clear for a verdict. On 30 measured transition metals' bond enthalpies (nearly all to F, Cl or methyl, and none of them to Zr or Hf), ωB97M-V is off by a mean of 18 kJ/mol (4.8%), and passes the marks that were set beforehand. Those had too few cases like this molecule's fastest channel to check it. Against 5 measured rates of silanes' and aluminium alkyls' eliminations at high pressure, the rates were off by a mean factor of 18.1 in ωB97M-V, 19.8 in PBE0-D3(BJ) and 86.0 in r²SCAN-D4. As free-energy barriers, in ωB97M-V, 8 differences between them of over 0.2 eV (0.68 on average) were 29% off, and 100% had the right sign. So ωB97M-V missed our pass mark (tenfold, with differences under 50% off and 85% right in sign). No transition metal's rate was checked, nor the slowing at low pressure.", "searched": {"starts_of_the_molecule": 42, "channels_ranked_by_the_learned_potential": 9, "saddles_sought": 1, "saddles_that_it_found": 1}, "doubts": ["Some of these results are doubtful; see the notes after them."], "channels": [{"reaction": "MoH2Cp2 → MoCp2 + H2", "how": "H moves from Mo to H, in a form in which a ligand has partly or wholly let go of the metal", "products_less_the_molecule": {"enthalpy_at_298_K_kJ_per_mol": {"ωB97M-V": 105.7, "PBE0-D3(BJ)": 112.4, "r²SCAN-D4": 114.9, "ωB97M(2)": 135.1, "CCSD(T)": 130.6}, "agreement": "They agree on its sign, and span 29 kJ/mol, or 28% of ωB97M-V's.", "the_same_in_plane_waves": {"rev-vdW-DF2": 136.0, "r²SCAN+rVV10": 115.9, "optB88-vdW": 127.6, "RPBE": 93.6}, "spin–orbit_shift_within_those_kJ_per_mol (self-consistent two-component PBE0's)": -0.2, "PBE0-D3(BJ)_entropy_at_298_K_and_1_bar_J_per_mol_K": 148}, "spin": "Reaching the products' lowest spins needs a change of spin, whose crossing wasn't calculated.", "saddle": {"notes": "It's the lowest of 32 tries with the learned potential, refined in ωB97M-V. It was followed downhill to both sides in ωB97M-V. At the saddle these bonds of the molecule are already open: Mo–H (2.64 Å), Mo–H (2.58 Å). So it may join an isomer of the molecule to a complex of the products. The opening's own barrier wasn't calculated, which makes the rate a ceiling for this route, and another molecule's saddle may be of another kind. PBE0-D3(BJ) gave no saddle, so for this barrier the molecule's structure and vibrations are ωB97M-V's too.", "over_the_molecule": {"enthalpy_at_298_K_kJ_per_mol": {"ωB97M-V": 145.9, "PBE0-D3(BJ)": 151.0, "r²SCAN-D4": 155.5, "ωB97M(2)": 170.3}, "agreement": "They agree on its sign, and span 24 kJ/mol, or 17% of ωB97M-V's.", "the_same_in_plane_waves": {"rev-vdW-DF2": 162.0, "r²SCAN+rVV10": 155.6, "optB88-vdW": 155.9, "RPBE": 140.0}, "spin–orbit_shift_within_those_kJ_per_mol (self-consistent two-component PBE0's)": -0.4, "ωB97M-V_entropy_at_298_K_and_1_bar_J_per_mol_K": 35}, "in_ωB97M-V": {"imaginary_wavenumber_cm⁻¹": 454, "breaking": [{"bond": "Mo–H", "length_Å": 2.636, "PBE0_order": 0.06}, {"bond": "Mo–H", "length_Å": 2.581, "PBE0_order": 0.06}], "forming": [{"bond": "H–H", "length_Å": 0.753, "PBE0_order": 0.93}], "atoms_Å": "Mo 0.000 0.000 0.000; C -0.942 -2.027 0.677; H -1.706 -2.095 1.435; C 0.452 -2.074 0.912; H 0.930 -2.211 1.867; C 1.105 -1.930 -0.348; H 2.170 -1.945 -0.509; C 0.108 -1.795 -1.365; H 0.280 -1.730 -2.425; C -1.160 -1.851 -0.717; H -2.119 -1.790 -1.206; C 1.823 1.308 -0.190; H 2.799 0.887 -0.369; C 1.265 1.596 1.091; H 1.736 1.430 2.045; C -0.014 2.163 0.881; H -0.693 2.475 1.657; C -0.256 2.225 -0.519; H -1.141 2.618 -0.992; C 0.884 1.699 -1.194; H 1.035 1.667 -2.259; H -2.545 0.543 0.419; H -2.282 0.451 1.118"}}, "ceiling_on_the_forward_rate_at_300_°C": {"log10_per_s_in_100_Pa_of_N2": {"ωB97M-V": 1.6, "PBE0-D3(BJ)": 1.2, "r²SCAN-D4": 0.7, "ωB97M(2)": -0.6}, "in_ωB97M-V": {"at_high_pressure": {"log10_per_s": 1.6, "Arrhenius_energy_kJ_per_mol": 153, "log10_of_the_prefactor_per_s": 15.5}, "log10_of_the_share_of_10_Pa_of_this_reactant_that_this_step_alone_would_split_at_equilibrium": 0.0}}}, {"reaction": "MoH2Cp2 → MoHCp2 + H", "how": "a ligand leaves the metal", "products_less_the_molecule": {"enthalpy_at_298_K_kJ_per_mol": {"ωB97M-V": 275.5, "PBE0-D3(BJ)": 269.0, "r²SCAN-D4": 276.3, "ωB97M(2)": 290.4, "CCSD(T)": 288.8}, "agreement": "They agree on its sign, and span 21 kJ/mol, or 8% of ωB97M-V's.", "the_same_in_plane_waves": {"rev-vdW-DF2": 294.7, "r²SCAN+rVV10": 276.5, "optB88-vdW": 289.9, "RPBE": 259.6}, "spin–orbit_shift_within_those_kJ_per_mol (self-consistent two-component PBE0's)": -0.1, "PBE0-D3(BJ)_entropy_at_298_K_and_1_bar_J_per_mol_K": 125}, "ceiling_on_the_forward_rate_at_300_°C": {"log10_per_s_in_100_Pa_of_N2": {"ωB97M-V": -8.0, "PBE0-D3(BJ)": -7.4, "r²SCAN-D4": -8.1, "ωB97M(2)": -9.4, "CCSD(T)": -9.2}, "in_ωB97M-V": {"at_high_pressure": {"log10_per_s": -8.0, "Arrhenius_energy_kJ_per_mol": 275, "log10_of_the_prefactor_per_s": 17.0}, "log10_of_the_share_of_10_Pa_of_this_reactant_that_this_step_alone_would_split_at_equilibrium": -7.3}}}, {"reaction": "MoH2Cp2 → MoH2Cp + Cp", "how": "a ligand leaves the metal", "products_less_the_molecule": {"enthalpy_at_298_K_kJ_per_mol": {"ωB97M-V": 484.7, "PBE0-D3(BJ)": 483.1, "r²SCAN-D4": 470.9, "ωB97M(2)": 544.6, "CCSD(T)": 523.9}, "agreement": "They agree on its sign, and span 74 kJ/mol, or 15% of ωB97M-V's.", "the_same_in_plane_waves": {"rev-vdW-DF2": 517.2, "r²SCAN+rVV10": 477.6, "optB88-vdW": 495.9, "RPBE": 425.6}, "spin–orbit_shift_within_those_kJ_per_mol (self-consistent two-component PBE0's)": -0.4, "PBE0-D3(BJ)_entropy_at_298_K_and_1_bar_J_per_mol_K": 260}, "spin": "Reaching the products' lowest spins needs a change of spin, whose crossing wasn't calculated.", "ceiling_on_the_forward_rate_at_300_°C": {"log10_per_s_in_100_Pa_of_N2": {"ωB97M-V": -20.9, "PBE0-D3(BJ)": -20.8, "r²SCAN-D4": -19.6, "ωB97M(2)": -26.4, "CCSD(T)": -24.5}, "in_ωB97M-V": {"at_high_pressure": {"log10_per_s": -20.9, "Arrhenius_energy_kJ_per_mol": 483, "log10_of_the_prefactor_per_s": 23.1}, "log10_of_the_share_of_10_Pa_of_this_reactant_that_this_step_alone_would_split_at_equilibrium": -13.3}}}], "these_channels_together": {"conditions": "10 Pa of the vapour in 100 Pa of N2. In ωB97M-V at 300 °C the fastest is MoH2Cp2 → MoCp2 + H2, which has only a ceiling. It's for single molecules, with no oligomer counted.", "fastest_of_them_at_300_°C": "the same in every method", "log10_of_the_ceiling_on_the_forward_rate_per_s": {"100 °C": {"ωB97M-V": -5.7, "PBE0-D3(BJ)": -6.5, "r²SCAN-D4": -7.1, "ωB97M(2)": -9.2}, "200 °C": {"ωB97M-V": -1.3, "PBE0-D3(BJ)": -1.9, "r²SCAN-D4": -2.4, "ωB97M(2)": -4.0}, "300 °C": {"ωB97M-V": 1.6, "PBE0-D3(BJ)": 1.2, "r²SCAN-D4": 0.7, "ωB97M(2)": -0.6}, "400 °C": {"ωB97M-V": 3.7, "PBE0-D3(BJ)": 3.3, "r²SCAN-D4": 3.0, "ωB97M(2)": 1.8}}, "spread_across_methods_in_powers_of_ten": {"100 °C": 3.4, "200 °C": 2.7, "300 °C": 2.2, "400 °C": 1.9}, "°C_at_which_the_ceiling_on_the_forward_rate_reaches_0.01_per_s": {"ωB97M-V": 180, "PBE0-D3(BJ)": 195, "r²SCAN-D4": 210, "ωB97M(2)": 255}, "°C_at_which_MoH2Cp2 → MoCp2 + H2_alone_would_split_1%_of_10_Pa_of_its_reactant_at_equilibrium": {"ωB97M-V": 80, "PBE0-D3(BJ)": 100, "r²SCAN-D4": 110, "ωB97M(2)": 180, "CCSD(T)": 165}}, "species": [{"species": "MoH2Cp2", "spin_in_ωB97M-V": "singlet", "spins_relaxed_in_DFT": ["singlet"], "in_PBE0-D3(BJ)": {"ligands": [{"ligand": "Cp", "count": 2, "distances_Å": {"Mo–C": [2.227, 2.267, 2.267, 2.317, 2.317]}, "summed_bond_order": 1.72, "intrinsic_charge_e": -0.21}, {"ligand": "H", "count": 2, "distances_Å": {"Mo–H": [1.674]}, "summed_bond_order": 0.76, "intrinsic_charge_e": -0.11}], "centre's_charge_e": {"intrinsic": 0.64, "Bader": 1.28}, "dipole_moment_D": 1.26, "highest_filled_level_eV": -4.93, "orbital_gap_eV": 4.6, "zero_point_energy_kJ_per_mol": 487.4, "entropy_at_298_K_J_per_mol_K": 386, "atoms_Å": "Mo 0.000 0.000 0.000; C -0.789 -2.064 0.696; H -1.516 -2.180 1.482; C 0.616 -2.000 0.871; H 1.144 -2.108 1.804; C 1.192 -1.833 -0.425; H 2.246 -1.784 -0.643; C 0.140 -1.786 -1.389; H 0.245 -1.705 -2.458; C -1.079 -1.934 -0.680; H -2.064 -1.934 -1.117; C 1.864 1.188 -0.278; H 2.803 0.717 -0.518; C 1.384 1.464 1.038; H 1.887 1.253 1.967; C 0.142 2.132 0.895; H -0.485 2.473 1.702; C -0.146 2.261 -0.481; H -1.028 2.717 -0.898; C 0.912 1.677 -1.223; H 0.997 1.656 -2.296; H -1.475 0.361 -0.704; H -1.055 0.173 1.288"}}, {"species": "MoHCp2", "spin_in_ωB97M-V": "doublet", "spins_relaxed_in_DFT": ["doublet", "quartet"], "in_PBE0-D3(BJ)": {"ligands": [{"ligand": "Cp", "count": 2, "distances_Å": {"Mo–C": [2.23, 2.23, 2.307, 2.307, 2.343]}, "summed_bond_order": 1.68, "intrinsic_charge_e": -0.3}, {"ligand": "H", "count": 1, "distances_Å": {"Mo–H": [1.678]}, "summed_bond_order": 0.79, "intrinsic_charge_e": -0.13}], "centre's_charge_e": {"intrinsic": 0.73, "Bader": 1.23}, "atoms_Å": "Mo 0.000 0.000 0.000; C 0.753 0.793 1.943; H 0.182 1.479 2.549; C 0.710 -0.637 2.016; H 0.102 -1.222 2.686; C 1.675 -1.145 1.099; H 1.890 -2.185 0.910; C 2.296 -0.045 0.467; H 3.060 -0.106 -0.290; C 1.743 1.149 0.982; H 2.019 2.149 0.689; C -2.087 0.783 0.079; H -2.423 1.467 0.842; C -2.129 -0.647 0.150; H -2.501 -1.233 0.975; C -1.668 -1.156 -1.099; H -1.573 -2.195 -1.370; C -1.341 -0.054 -1.921; H -0.947 -0.115 -2.923; C -1.600 1.139 -1.211; H -1.447 2.140 -1.582; H 0.921 -0.098 -1.400"}}, {"species": "H", "spin_in_ωB97M-V": "doublet"}, {"species": "MoH2Cp", "spin_in_ωB97M-V": "quartet", "spins_relaxed_in_DFT": ["doublet", "quartet"], "other_low_spins'_electronic_energies_over_it_kJ_per_mol": {"doublet": {"ωB97M-V": 19.5, "PBE0-D3(BJ)": 21.5, "r²SCAN-D4": 20.3, "ωB97M(2)": 4.3}}, "in_PBE0-D3(BJ)": {"ligands": [{"ligand": "Cp", "count": 1, "distances_Å": {"Mo–C": [2.27, 2.352, 2.354, 2.408, 2.408]}, "summed_bond_order": 1.37, "intrinsic_charge_e": -0.26}, {"ligand": "H", "count": 2, "distances_Å": {"Mo–H": [1.741]}, "summed_bond_order": 0.78, "intrinsic_charge_e": -0.31}], "centre's_charge_e": {"intrinsic": 0.89, "Bader": 1.26}, "atoms_Å": "Mo 0.000 0.000 0.000; C 0.798 -1.941 -1.062; H 1.684 -1.885 -1.673; C -0.530 -1.808 -1.500; H -0.848 -1.638 -2.517; C -1.388 -1.932 -0.370; H -2.466 -1.871 -0.387; C -0.593 -2.144 0.769; H -0.941 -2.268 1.782; C 0.768 -2.106 0.353; H 1.629 -2.229 0.993; H -0.207 0.816 1.524; H 1.299 1.034 -0.520"}}, {"species": "Cp", "spin_in_ωB97M-V": "doublet", "in_PBE0-D3(BJ)": {"bond_lengths_Å": {"C–H": [1.08], "C–C": [1.36, 1.37, 1.42, 1.44, 1.47]}, "atoms_Å": "C 0.000 0.000 0.000; H 0.212 0.166 -1.048; C 0.111 0.969 1.029; H 0.420 1.994 0.902; C -0.247 0.355 2.200; H -0.275 0.806 3.182; C -0.596 -1.044 1.906; H -0.916 -1.769 2.640; C -0.442 -1.245 0.572; H -0.614 -2.160 0.027"}}, {"species": "MoCp2", "spin_in_ωB97M-V": "triplet", "spins_relaxed_in_DFT": ["singlet", "triplet", "quintet"], "other_low_spins'_electronic_energies_over_it_kJ_per_mol": {"broken-symmetry singlet": {"ωB97M-V": 20.5, "PBE0-D3(BJ)": 22.0, "r²SCAN-D4": 24.2, "ωB97M(2)": 19.7}}, "in_PBE0-D3(BJ)": {"ligands": [{"ligand": "Cp", "count": 2, "distances_Å": {"Mo–C": [2.251, 2.264, 2.294, 2.317, 2.336]}, "summed_bond_order": 1.63, "intrinsic_charge_e": -0.4}], "centre's_charge_e": {"intrinsic": 0.79, "Bader": 1.12}, "atoms_Å": "Mo 0.000 0.000 0.000; C 0.001 1.870 -1.367; H -0.403 1.850 -2.367; C -0.728 2.137 -0.175; H -1.770 2.409 -0.118; C 0.185 2.045 0.924; H -0.040 2.251 1.958; C 1.468 1.719 0.390; H 2.378 1.588 0.955; C 1.345 1.617 -1.016; H 2.136 1.353 -1.702; C -1.346 -1.619 1.014; H -2.138 -1.355 1.698; C -0.001 -1.869 1.367; H 0.401 -1.848 2.368; C 0.731 -2.136 0.177; H 1.773 -2.406 0.122; C -0.180 -2.045 -0.924; H 0.046 -2.250 -1.958; C -1.466 -1.722 -0.393; H -2.374 -1.592 -0.959"}}, {"species": "H2", "spin_in_ωB97M-V": "singlet", "in_PBE0-D3(BJ)": {"bond_lengths_Å": {"H–H": [0.74]}, "atoms_Å": "H 0.000 0.000 0.000; H -0.017 0.678 -0.309"}}], "relaxed_again_in_plane_waves": {"method": "From the same search, relaxed in rev-vdW-DF2 with the spin held, and with vibrations by finite differences. Its entropy is harmonic, at 1 bar, with softer modes raised to 50 cm⁻¹.", "species": [{"species": "MoH2Cp2", "in_rev-vdW-DF2": {"spin": "singlet", "entropy_at_298_K_J_per_mol_K": 397, "wavenumbers_cm⁻¹_(imaginary_as_negative)": "63 116 148 272 312 339 369 409 414 556 585 589 593 609 670 736 747 773 774 784 784 814 821 824 828 836 839 860 896 900 934 979 983 988 996 1033 1043 1054 1056 1098 1099 1240 1241 1330 1341 1354 1362 1407 1407 1409 1411 1850 1867 3143 3146 3150 3151 3159 3161 3162 3162 3172 3172"}}]}, "notes_on_the_results": {"doubts": ["The fastest channel, MoH2Cp2 → MoCp2 + H2, needs a change of spin, so its real rate may be lower by many powers of ten.", "CCSD(T)'s barrier of MoH2Cp2 → MoCp2 + H2 isn't given, as its restricted orbitals can't hold opposed spins.", "In ωB97M-V, the saddle of MoH2Cp2 → MoCp2 + H2 is a mixture of spins (⟨S²⟩ is 0.82, against 0.00 for a pure singlet), and its energy isn't corrected for that.", "CCSD(T) is unsure for the saddle of MoH2Cp2 → MoCp2 + H2, whose T1 diagnostic is 0.218.", "The DFT code warned of the saddle of MoH2Cp2 → MoCp2 + H2 in CCSD(T) (excited root, failed full ci check), so that method's value is less sure.", "ωB97M-V's energy of MoH2Cp2 → MoH2Cp + Cp is 39 kJ/mol below CCSD(T)'s 549 (both electronic), so the main value is unsure.", "The energy of MoH2Cp2 → MoH2Cp + Cp by ωB97M(2) lies 60 kJ/mol outside the other functionals' 496 to 510 (all electronic). Either side may be wrong.", "In ωB97M-V the doublet of MoH2Cp is only 20 kJ/mol higher, which is too little to be sure of its spin."]}, "run_times": ["search over shapes, conformers and spins, with the learned potential OrbMol-v2, 6 runs (2 to 23 atoms): 13 to 208 s each on 4 vCPUs (AMD EPYC, Intel Xeon).", "rev-vdW-DF2 relaxations and vibrations in plane waves, in the DFT code (23 atoms): 1,279 s on 8 vCPUs (AMD EPYC).", "single points in four functionals in plane waves, in the DFT code, 11 runs (1 to 23 atoms): 44 to 289 s each on 8 vCPUs (AMD EPYC).", "PBE0-D3(BJ) relaxations and vibrations, in the DFT code, 4 runs (13 to 23 atoms): 290 to 1,509 s each on 8 vCPUs (AMD EPYC).", "single points in four functionals, with PBE0's charges and bond orders, in the DFT code, 8 runs (13 to 23 atoms): 105 to 851 s each on 8 vCPUs (AMD EPYC).", "survey of the ways to fall apart, with the learned potential OrbMol-v2 (23 atoms): 81 s on 4 vCPUs (AMD EPYC).", "PBE0 single points without and with spin–orbit coupling, in the DFT code, 5 runs (21 to 23 atoms): 21 to 828 s each on 8 vCPUs (AMD EPYC, Intel Xeon).", "CCSD(T) in a triple-zeta basis, and MP2 in a quadruple-zeta one, in the DFT code, 5 runs (21 to 23 atoms): 29 to 182 s each on one H200.", "PBE0-D3(BJ) relaxations and vibrations, in the DFT code, 3 runs (1 to 10 atoms): 3 to 33 s each on 4 vCPUs (AMD EPYC).", "single points in four functionals, with PBE0's charges and bond orders, in the DFT code, 3 runs (1 to 10 atoms): 4 to 36 s each on 4 vCPUs (AMD EPYC).", "PBE0 single points without and with spin–orbit coupling, in the DFT code, 4 runs (1 to 13 atoms): 2 to 64 s each on 4 vCPUs (AMD EPYC).", "CCSD(T) in a triple-zeta basis, and MP2 in a quadruple-zeta one, in the DFT code, 2 runs (1 to 2 atoms): 2 to 3 s each on 4 vCPUs (AMD EPYC).", "CCSD(T) in a triple-zeta basis, and MP2 in a quadruple-zeta one, in the DFT code (13 atoms): 392 s on 16 vCPUs (AMD EPYC).", "CCSD(T) in a triple-zeta basis, and MP2 in a quadruple-zeta one, in the DFT code (10 atoms): 84 s on 8 vCPUs (AMD EPYC).", "search for a saddle point, with the learned potential OrbMol-v2 (23 atoms): 639 s on 4 vCPUs (AMD EPYC).", "PBE0-D3(BJ) saddle search and vibrations, in the DFT code (23 atoms): 548 s on 8 vCPUs (AMD EPYC).", "ωB97M-V saddle search, relaxations and vibrations, in the DFT code (23 atoms): 2,415 s on 16 vCPUs (AMD EPYC)."]}